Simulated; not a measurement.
{"formula": "ScFe2B6", "space_group": "Immm", "property": "relaxed structure and formation energy", "method": {"name": "r²SCAN", "program": "dft", "known_error": "On magnetic metals in our tests, it missed measured formation enthalpies by 0.08 eV per atom and volumes by 2% on average. Its competing phases and elements may have used any of our builds. Put on one zero, their energies agreed within 0.13 meV per atom in nine of ten, but about one magnetic run in fifty ended in another state."}, "notes": ["A learned potential took the relaxation's first steps, and DFT finished it. No distortion of lower symmetry was looked for, except any that an order of spins or orbitals brings, so the crystal may be unstable against one.", "The hull is built from a list of measured and predicted phases of these elements, in the same method. Most of those were relaxed by a learned potential and then loosely by DFT, which in a few left the potential's cell as it was.", "In our tests the cohesive energies of 22 transition metals missed by 0.4 eV per atom on average, and a compound carries its elements' errors in proportion.", "The states at the Fermi level are averaged over about 0.1 eV.", "A label such as B1 counts that element's sites, in the structure's order.", "The formation energy is relative to hcp Sc (ferromagnetic in r²SCAN, unlike the real metal; the moments lower that metal by about 40 meV per Sc atom), ferromagnetic bcc Fe and α-rhombohedral B.", "Our list of phases has no other structure of this formula, so none was compared.", "r²SCAN puts the magnetic metals Cr, Fe and Co too low in energy beside many of their compounds, so one that has been made can seem unstable, most of all where that element is among its competing phases. In our tests, the formation energies of CoSb, Co₂P, Zr₂Co, HfCo₂, FeGe, FeSi and Cr₃Si lay about 0.1 to 0.2 eV per atom above measured ones, but those of Pt's alloys with Cr or Fe (CrPt₃, FePt, FePt₃ and Fe₃Pt) lay about as far below.", "r²SCAN can give a metal moments that are too large, or that the real one lacks, and can choose the wrong order."], "values": {"formation_energy_eV_per_atom": -0.411, "energy_above_hull_meV_per_atom": 73, "cohesive_energy_eV_per_atom": 6.02, "band_gap_eV": 0.0, "states_at_fermi_level_per_eV_per_atom": 0.27, "unenhanced_sommerfeld_coefficient_mJ_per_K2_per_mol_of_atoms": 0.63, "density_g_per_cm3": 4.83, "volume_Å3_per_atom": 8.46, "magnetic_order": "antiferromagnetic", "kind_of_order_is_decided_in_this_method": true, "net_moment_μB_per_formula_unit": 0.0, "dimensions_of_bonding": 3, "is_polar": false, "nearest_neighbours_Å": {"B–B": 1.69, "Fe–B": 2.01, "Sc–B": 2.61}, "neighbours": {"Sc": "16 B (4 at 2.61, 8 at 2.70 and 4 at 2.94 Å), 2 Sc at 3.02 Å and 8 Fe (4 at 3.23 and 4 at 3.30 Å)", "Fe": "10 B (2 at 2.01, 4 at 2.14 and 4 at 2.18 Å), 1 Fe at 2.55 Å and 4 Sc (2 at 3.23 and 2 at 3.30 Å) [2 more Fe at 3.02 Å]", "B1": "3 B (2 at 1.69 and 1 at 1.85 Å), 4 Fe at 2.18 Å and 2 Sc at 2.61 Å", "B2": "3 B (1 at 1.69 and 2 at 1.78 Å), 3 Fe (1 at 2.01 and 2 at 2.14 Å) and 3 Sc (2 at 2.70 and 1 at 2.94 Å)"}, "lowest_mixture_of_other_formulas": [{"formula": "ScFeB4", "space_group": "Pbam", "share_of_atoms": 0.667, "formation_energy_eV_per_atom": -0.638, "structure_is_from": "the Materials Project"}, {"formula": "FeB", "space_group": "Cmcm", "share_of_atoms": 0.222, "formation_energy_eV_per_atom": -0.265, "structure_is_from": "the Materials Project"}, {"formula": "B", "share_of_atoms": 0.111}], "energy_above_that_mixture_meV_per_atom": 73}, "structure": {"cell": {"a": 3.022, "b": 6.098, "c": 8.266}, "sites": [["Sc", "2a", 0, 0, 0], ["Fe", "4j", 0.5, 0, 0.346], ["B", "4h", 0, 0.1518, 0.5], ["B", "8l", 0, 0.2437, 0.3069]], "relaxed_in": "r²SCAN", "before_relaxation": {"source": "a calculated one from the Alexandria database", "space_group": "Immm", "cell": {"a": 3.083, "b": 5.949, "c": 8.281}, "sites": [["Sc", "2a", 0, 0, 0], ["Fe", "4j", 0.5, 0, 0.348], ["B", "4h", 0, 0.15, 0.5], ["B", "8l", 0, 0.2418, 0.3055]]}}, "notes_on_the_results": {"notes": ["It has no gap, as the valence and conduction bands overlap, by at least 0.27 eV."]}, "run_times": {"relaxation_and_ground_state": ["The learned potential PET-OMat, first guess at the structure, which DFT may not use (9 atoms): 8 s on 4 vCPUs (Intel Xeon).", "r²SCAN single point, 7 runs (9 atoms): from 7 s (640 k-points, light settings) to 22 s (640 k-points, spin-polarised, light settings) on 4 vCPUs (AMD EPYC), summing to 86 s.", "r²SCAN single point, 14 runs (spin-polarised): from 9 s (18 atoms, 320 k-points, light settings) to 28 s (18 atoms, 576 k-points) on 16 vCPUs (AMD EPYC), summing to 2.8 min.", "r²SCAN relaxation, 5 runs: from 9 s (9 atoms, 576 k-points, 8 steps) to 43 s (18 atoms, 294 k-points, spin-polarised, 8 steps) on 16 vCPUs (AMD EPYC), summing to 1.7 min.", "r²SCAN single point with band energies, 3 runs (18 atoms, 576 k-points, spin-polarised): from 30 s (bands at 30 k-points) to 43 s (bands at 464 k-points) on 16 vCPUs (AMD EPYC), summing to 1.8 min.", "Together these used 1.8 vCPU-hours."]}}